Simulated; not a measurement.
{"formula": "TiP2S8", "space_group": "P-4n2", "property": "refractive index and optical absorption", "method": {"name": "r²SCAN+rVV10 by independent particles, moved to HSE06's gap, without excitons, local fields, phonons or spin–orbit coupling", "program": "dft", "known_error": "In our tests on 54 crystals with direct gaps over 1.2 eV, it missed the refractive index measured below the gap by 3% on average, while Abbe numbers were about a quarter too high, and absorption near the edge was often only half the measured."}, "notes": ["The onsets share the error of HSE06's gap. In our tests on 150 semiconductors to which it gave 1 to 4 eV, HSE06 missed the measured gap by 0.3 eV on average, and was up to about 1 eV too narrow in ionic ones.", "The remaining notes are on the crystal's structure and ground state.", "The gap in r²SCAN+rVV10 is typically 20 to 30% too narrow, by our tests."], "caution": "Some of these results are doubtful; see the notes after them.", "values": {"refractive_index_at_long_wavelengths": 2.4, "electronic_permittivity": 5.74, "refractive_index_at_589_nm": 2.61, "refractive_index_at_589_nm_by_polarisation": {"across c": 2.64, "along c": 2.55}, "birefringence_at_long_wavelengths": 0.126, "birefringence_at_589_nm": 0.094, "abbe_number": null, "onset_of_direct_absorption_at_1_per_μm_eV": 2.18, "onset_above_band_gap_eV": 0.19, "onset_of_direct_absorption_at_10_per_μm_eV": 3.21, "direct_absorption_at_589_nm_per_μm": 0.096, "efficiency_of_an_ideal_solar_cell_0.5_μm_thick_by_direct_absorption_percent": 16.6}, "structure": {"cell": {"a": 12.166, "c": 7.138}, "sites": [["Ti", "4f", 0.0921, 0.4079, 0.25], ["P", "8i", 0.0735, 0.1726, 0.0767], ["S", "8i", 0.0089, 0.7779, 0.3008], ["S", "8i", 0.0217, 0.8548, 0.834], ["S", "8i", 0.0578, 0.5599, 0.4803], ["S", "8i", 0.1835, 0.2861, 0.003]], "relaxed_in": "r²SCAN+rVV10", "starting_structure": "a guess, made by putting other elements into another crystal's structure, and relaxing or resizing it with learned potentials"}, "ground_state": {"method": "r²SCAN+rVV10", "program": "dft", "energy_above_hull_meV_per_atom": 0, "magnetic_order": "none"}, "notes_on_the_results": {"notes": ["Every transition is moved up by 0.84 eV, which makes the least direct gap 2.00 eV, as in HSE06. That is also its band gap.", "The transition across r²SCAN+rVV10's least direct gap, at Γ, is forbidden or nearly so: its Kane energy 2|p|²/m is under 0.01 eV. The first transition at that point whose mean Kane energy is 1 eV or more lies 2.05 eV higher.", "Some polarisation reaches 1 per μm at 2.15 eV, and at 2.30 eV all of them do, a spread of 0.15 eV. By axis, it is first reached at 2.30 eV across c and 2.15 eV along c.", "Up to 9 eV, the mean ε₂, smoothed by 0.1 eV, has peaks of 6.8 at 5.3 eV and 5.6 at 7.8 eV.", "Light of 589 nm lies above the direct gap, so the index there is the real part of a complex one, which we haven't tested and which can change fast with the wavelength. The mean index rises by 0.0977 from 656 to 486 nm, for an Abbe number of 16.6, which doesn't count, since the crystal absorbs at or near those wavelengths.", "Sunlight (AM1.5G) offers 14.7 mA/cm² above the band gap of 2.00 eV, of which a film 500 nm thick on a mirror, with no reflection at its front, absorbs 10.7. With only the radiative loss of a perfect absorber with that gap, a film's efficiency would be 16.6%."]}, "run_times": {"this_property": ["HSE06 single point with band energies (44 atoms, 4 k-points, bands at 4 k-points): 43 s on 32 vCPUs (AMD EPYC).", "r²SCAN+rVV10 single point with independent-particle optics (44 atoms, 16 k-points, 353 bands, k·p interpolation between the k-points): 81 s on 16 vCPUs (AMD EPYC).", "r²SCAN+rVV10 single point with independent-particle optics (44 atoms, 16 k-points, 1 k-point for the optics, 84 empty bands): 41 s on 16 vCPUs (AMD EPYC).", "Together these used 55 vCPU-minutes."]}}